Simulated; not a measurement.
{"formula": "BaSr2PbF8", "space_group": "I4/mmm", "property": "relaxed structure and formation energy", "method": {"name": "r²SCAN", "program": "dft", "known_error": "On oxides and halides in our tests, it missed measured formation enthalpies by 0.07 eV per atom and volumes by 1% on average. Its competing phases and elements may have used any of our builds. Put on one zero, their energies agreed within 0.13 meV per atom in nine of ten, but about one magnetic run in fifty ended in another state."}, "notes": ["A learned potential took the relaxation's first steps, and DFT finished it. No distortion of lower symmetry was looked for, except any that an order of spins or orbitals brings, so the crystal may be unstable against one.", "The values with spin–orbit coupling rest on a further run, with no atom moved. All the others leave it out. In our tests on four compounds of Pb, formation energies lay 0.12 eV per atom below measured enthalpies on average without the coupling, and 0.03 below with it.", "The hull is built from a list of measured and predicted phases of these elements, in the same method. Most of those were relaxed by a learned potential and then loosely by DFT, which in a few left the potential's cell as it was.", "Without spin–orbit coupling, which lowers free atoms of Tl, Pb, Bi and Po, the cohesive energy is too high.", "The formation energy is relative to bcc Ba, fcc Sr (ferromagnetic in r²SCAN, unlike the real metal; the moments lower that metal by about 8 meV per Sr atom), fcc Pb and F₂ molecules.", "Our list of phases has no other structure of this formula, so none was compared.", "Without spin–orbit coupling, the gap in r²SCAN of a halide of Tl or Pb is typically about 10% too narrow.", "With spin–orbit coupling a gap in r²SCAN is usually too narrow, so it needn't be nearer the real one than the gap without."], "values": {"formation_energy_eV_per_atom": -3.797, "energy_above_hull_meV_per_atom": 10, "cohesive_energy_eV_per_atom": 5.09, "band_gap_eV": 5.79, "gap_is_direct": false, "least_direct_gap_eV": 5.98, "density_g_per_cm3": 5.36, "volume_Å3_per_atom": 17.33, "magnetic_order": "none", "formation_energy_with_spin_orbit_eV_per_atom": -3.765, "band_gap_with_spin_orbit_eV": 5.24, "least_direct_gap_with_spin_orbit_eV": 5.34, "dimensions_of_bonding": 3, "is_polar": false, "nearest_neighbours_Å": {"Sr–F": 2.53, "Pb–F": 2.57, "Ba–F": 2.64}, "neighbours": {"Ba": "8 F at 2.64 Å [BaF₈ cube]", "Sr": "8 F at 2.53 Å [SrF₈ cube]", "Pb": "8 F at 2.57 Å [PbF₈ cube]", "F": "2 Sr at 2.53 Å, 1 Pb at 2.57 Å and 1 Ba at 2.64 Å"}, "lowest_mixture_of_other_formulas": [{"formula": "Sr2PbF6", "space_group": "Immm", "share_of_atoms": 0.75, "formation_energy_eV_per_atom": -3.681, "structure_is_from": "Alexandria"}, {"formula": "BaF2", "space_group": "Fm-3m", "share_of_atoms": 0.25, "formation_energy_eV_per_atom": -4.183, "structure_is_from": "the Materials Project"}], "energy_above_that_mixture_meV_per_atom": 10}, "structure": {"cell": {"a": 5.913, "c": 11.898}, "sites": [["Ba", "2a", 0, 0, 0], ["Sr", "4d", 0, 0.5, 0.25], ["Pb", "2b", 0, 0, 0.5], ["F", "16m", 0.2445, 0.2445, 0.3697]], "relaxed_in": "r²SCAN", "before_relaxation": {"source": "a calculated one, made by putting other elements into a structure from the Materials Project or the Crystallography Open Database and relaxing it with the learned potential PET-OMat", "space_group": "I4/mmm", "cell": {"a": 6.001, "c": 12.015}, "sites": [["Ba", "2a", 0, 0, 0], ["Sr", "4d", 0, 0.5, 0.25], ["Pb", "2b", 0, 0, 0.5], ["F", "16m", 0.2444, 0.2444, 0.3699]]}}, "notes_on_the_results": {"notes": ["Through its 8 F, Ba shares edges with 8 Sr and 4 Pb. Through its 8 F, Sr shares edges with 4 Ba, 4 Sr and 4 Pb. Through its 8 F, Pb shares edges with 4 Ba and 8 Sr.", "No moments survive from a start with parallel spins.", "The band gap is indirect, from the zone-boundary point k = (0.5, 0.5, 0.5) to the zone-boundary point k = (0.5, 0, 0.5). The least direct gap lies at the zone-boundary point k = (0.5, 0, 0.5). Here k is in the reciprocal axes of the conventional cell."]}, "run_times": {"relaxation_and_ground_state": ["r²SCAN single point, 2 runs (12 atoms): 4 s (32 k-points) and 14 s (75 k-points, spin-polarised) on 4 vCPUs.", "r²SCAN relaxation (12 atoms, 75 k-points, 5 steps): 24 s on 4 vCPUs (Intel Xeon).", "r²SCAN relaxation (12 atoms, 200 k-points, 2 steps): 4 s on 16 vCPUs (AMD EPYC).", "r²SCAN single point with band energies, 3 runs (12 atoms, 75 k-points): from 6 s (bands at 11 k-points) to 23 s (bands at 47 k-points) on 4 vCPUs, summing to 47 s.", "r²SCAN+SOC single point with band energies, 2 runs (12 atoms, 32 k-points): 5 s (bands at 11 k-points) and 8 s (with a search for the band edges over many further k-points) on 16 vCPUs (AMD EPYC).", "Together these used 10 vCPU-minutes."]}}